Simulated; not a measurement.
{"formula": "Sc4Co7Ge6", "space_group": "Im-3m", "property": "phonon spectrum", "method": {"name": "harmonic phonons by finite displacements in r²SCAN", "program": "The DFT code for the forces and phonopy 4.13 for the interpolation, with our own scripts for the force constants and sums", "known_error": "In our tests on crystals that r²SCAN makes magnetic metals, the highest optical frequency at Γ, without any longitudinal shift, was typically 4% from the measured one and at worst 19% (12 crystals), but it gave a stable ferromagnet (hcp Co) a large imaginary mode in two programs."}, "notes": ["The force constants are from frozen waves at 4 distinct wavevectors, on a superlattice that is at least 13 Å across.", "Its magnetic state has less symmetry than its space group, as has any distortion that comes with it, which can split modes, and where it makes two kinds of one named point, the softer is listed.", "The electrons are smeared by 0.15 eV, which weakens any anomaly that comes from the Fermi surface.", "The sums over the modes are given whether or not the crystal survives to each temperature, and leave out anharmonicity, thermal expansion, the electrons' part and the spins' part.", "The k-points can move a metal's low modes far: in our tests a denser mesh raised one by half in one metal, and made a large imaginary one real in another.", "The spectrum is that of this magnetic state, and weak moments that the real metal lacks could hide an instability.", "An instability that the Fermi surface causes between the calculated wavevectors could be missed, as could a weak one to a uniform strain.", "The Debye temperature is that of a Debye spectrum with the same mean frequency, and can lie far from the usual one, which rests on the sound waves.", "The dispersion's lines are in the reciprocal axes of the conventional cell, and run from Γ up to the wave that doubles the primitive cell. A point with * is interpolated, which is least sure for the lowest branches, and can make a real mode imaginary. The moments make some equivalent directions unlike. Each line is only one of those, and its indices don't say which.", "The remaining notes are on the crystal's structure and ground state.", "r²SCAN can give a metal moments that are too large, or that the real one lacks, and can choose the wrong order."], "caution": "Some of these results are doubtful; see the notes after them.", "values": {"has_imaginary_modes": false, "highest_frequency_cm-1": 313, "optical_frequencies_at_gamma_cm-1": [84, 84, 84, 139, 139, 140, 170, 171, 171, 172, 172, 177, 177, 183, 183, 187, 188, 188, 204, 204, 208, 220, 220, 222, 223, 226, 230, 230, 230, 235, 235, 236, 238, 238, 240, 240, 245, 246, 246, 246, 272, 275, 275, 300, 301, 303, 307, 307], "frequencies_at_zone_boundary_cm-1": {"N": [89, 89, 94, 99, 115, 132, 134, 135, 145, 145, 152, 158, 161, 161, 168, 174, 175, 177, 177, 182, 185, 196, 196, 201, 201, 203, 210, 213, 216, 222, 228, 228, 232, 237, 243, 243, 245, 252, 261, 264, 267, 269, 271, 277, 277, 279, 279, 294, 298, 308, 313], "H": [102, 102, 104, 106, 107, 107, 135, 138, 138, 150, 151, 151, 159, 170, 170, 177, 183, 185, 186, 186, 188, 188, 188, 188, 193, 197, 197, 208, 221, 221, 230, 233, 233, 235, 244, 249, 249, 249, 250, 272, 272, 275, 278, 280, 283, 284, 284, 289, 291, 291, 311]}, "dispersion_cm-1": {"(ζ, 0, 0)": {"ζ = 0": [0, 0, 0, 84, 84, 84, 139, 139, 140, 170, 171, 171, 172, 172, 177, 177, 183, 183, 187, 188, 188, 204, 204, 208, 220, 220, 222, 223, 226, 230, 230, 230, 235, 235, 236, 238, 238, 240, 240, 245, 246, 246, 246, 272, 275, 275, 300, 301, 303, 307, 307], "ζ = 1/2*": [74, 74, 94, 94, 116, 126, 136, 142, 144, 147, 147, 157, 157, 164, 170, 170, 183, 185, 186, 186, 188, 194, 194, 195, 199, 210, 210, 210, 216, 216, 229, 230, 238, 238, 241, 245, 252, 252, 257, 263, 263, 263, 263, 272, 275, 275, 283, 300, 300, 306, 309], "ζ = 1": [102, 102, 104, 106, 107, 107, 135, 138, 138, 150, 151, 151, 159, 170, 170, 177, 183, 185, 186, 186, 188, 188, 188, 188, 193, 197, 197, 208, 221, 221, 230, 233, 233, 235, 244, 249, 249, 249, 250, 272, 272, 275, 278, 280, 283, 284, 284, 289, 291, 291, 311]}, "(ζ, ζ, 0)": {"ζ = 0": [0, 0, 0, 84, 84, 84, 139, 139, 140, 170, 171, 171, 172, 172, 177, 177, 183, 183, 187, 188, 188, 204, 204, 208, 220, 220, 222, 223, 226, 230, 230, 230, 235, 235, 236, 238, 238, 240, 240, 245, 246, 246, 246, 272, 275, 275, 300, 301, 303, 307, 307], "ζ = 1/4*": [53, 57, 88, 89, 96, 103, 136, 143, 144, 154, 160, 161, 163, 166, 172, 176, 180, 185, 187, 191, 193, 197, 200, 201, 203, 204, 211, 214, 217, 229, 229, 231, 234, 236, 239, 244, 245, 251, 252, 254, 257, 262, 265, 266, 271, 274, 294, 298, 303, 308, 308], "ζ = 1/2": [89, 90, 96, 99, 115, 132, 136, 137, 142, 148, 152, 154, 158, 160, 163, 177, 180, 181, 182, 183, 186, 187, 188, 196, 202, 203, 204, 217, 218, 228, 229, 231, 231, 232, 242, 242, 247, 255, 262, 266, 268, 271, 271, 273, 273, 279, 280, 292, 297, 309, 312]}, "(ζ, ζ, ζ)": {"ζ = 0": [0, 0, 0, 84, 84, 84, 139, 139, 140, 170, 171, 171, 172, 172, 177, 177, 183, 183, 187, 188, 188, 204, 204, 208, 220, 220, 222, 223, 226, 230, 230, 230, 235, 235, 236, 238, 238, 240, 240, 245, 246, 246, 246, 272, 275, 275, 300, 301, 303, 307, 307], "ζ = 1/2*": [93, 94, 94, 111, 112, 125, 125, 125, 140, 142, 142, 147, 165, 165, 167, 167, 171, 171, 189, 191, 196, 199, 199, 200, 209, 209, 214, 214, 222, 223, 224, 229, 229, 240, 242, 242, 250, 252, 256, 259, 259, 270, 272, 272, 275, 282, 284, 284, 308, 311, 311], "ζ = 1": [102, 102, 104, 106, 107, 107, 135, 138, 138, 150, 151, 151, 159, 170, 170, 177, 183, 185, 186, 186, 188, 188, 188, 188, 193, 197, 197, 208, 221, 221, 230, 233, 233, 235, 244, 249, 249, 249, 250, 272, 272, 275, 278, 280, 283, 284, 284, 289, 291, 291, 311]}}, "density_of_states": {"bin_width_cm-1": 20, "percent_of_modes": [0, 0, 0, 1, 5, 3, 5, 8, 11, 13, 11, 10, 10, 13, 5, 5]}, "mean_frequency_cm-1": 205, "mean_frequency_by_element_cm-1": {"Sc": 216, "Co": 210, "Ge": 191}, "debye_temperature_of_the_mean_frequency_K": 393, "widest_gap_cm-1": 0, "zero_point_energy_meV_per_atom": 38.1, "vibrational_free_energy_meV_per_atom": {"50 K": 38, "100 K": 36, "200 K": 22, "298 K": -2, "600 K": -117, "1000 K": -329}, "vibrational_entropy_J_per_K_mol_atoms": {"50 K": 1.3, "100 K": 7.0, "200 K": 18.9, "298 K": 27.6, "600 K": 44.3, "1000 K": 56.9}, "isochoric_heat_capacity_J_per_K_mol_atoms": {"50 K": 3.9, "100 K": 12.9, "200 K": 20.7, "298 K": 22.9, "600 K": 24.4, "1000 K": 24.7}, "isochoric_specific_heat_at_298_K_J_per_g_K": 0.378, "mean_on_site_force_constant_N_per_m": {"Sc": 133, "Co": 165, "Ge": 174}, "rms_displacement_along_one_axis_at_298_K_Å": {"Sc": 0.074, "Co": 0.065, "Ge": 0.067}, "rms_displacement_along_one_axis_at_0_K_Å": {"Sc": 0.044, "Co": 0.039, "Ge": 0.037}}, "structure": {"cell": {"a": 7.806}, "sites": [["Sc", "8c", 0.25, 0.25, 0.25], ["Co", "2a", 0, 0, 0], ["Co", "12d", 0.25, 0, 0.5], ["Ge", "12e", 0.3155, 0, 0]], "relaxed_in": "r²SCAN", "starting_structure": "a calculated one from the Materials Project"}, "ground_state": {"method": "r²SCAN", "program": "dft", "energy_above_hull_meV_per_atom": 0, "magnetic_order": "antiferromagnetic"}, "notes_on_the_results": {"notes": ["The zone's boundary is listed only where a wave doubles the cell. The softest mode there has 50% of its kinetic energy on Ge, 30% on Sc and 20% on Co. Sc moves furthest.", "The spectrum has no gap wider than 6 cm⁻¹.", "It's calculated as a metal, without LO–TO splitting, so if the real crystal has a gap, the top of each band of modes may be too low.", "The forces are those of its calculated antiferromagnetic order at 0 K.", "The remaining notes are on the crystal's structure and ground state.", "A non-collinear magnetic order, of which none was calculated, is likely to be lower.", "In its magnetic order, a distortion strains the crystal by up to 0.2%, which is averaged out in the structure that is given."]}, "run_times": {"this_property": ["r²SCAN single point, 46 runs (spin-polarised): from 30 s (34 atoms, 108 k-points) to 15 min (68 atoms, 54 k-points) on 16 vCPUs, summing to 5.4 h.", "phonopy, phonon spectrum and thermal properties from given force constants (17 atoms): 2 s on 4 vCPUs (AMD EPYC).", "phonopy, phonon density of states from given force constants (17 atoms): 2 s on 4 vCPUs (AMD EPYC).", "phonopy, phonon dispersion from given force constants (17 atoms): 2 s on 4 vCPUs (AMD EPYC).", "Together these used 86 vCPU-hours."]}}